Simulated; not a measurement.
{"formula": "ZnPtF6", "space_group": "R-3", "property": "dielectric response", "method": {"name": "r²SCAN perturbation theory, at 0 K", "program": "dft", "known_error": "In our tests against measurements, in r²SCAN, electronic permittivities under 5, in transition metals' compounds, were typically 10% off (4 crystals), and static ones under 20 were 4% off (85, mostly measured at room temperature)."}, "notes": ["The indices and the reflectance, at normal incidence, hold well below the gap and above the vibrations, and the polarisability is by Clausius and Mossotti's relation. A single permittivity is a mean over directions, and the single index and the reflectance follow from the mean electronic permittivity. The principal indices are listed lowest first, and the birefringence is their spread.", "Tensors have x along a and y in the plane of a and b, and a Born tensor is that of the atom at its site's listed position, with a row for each direction of the field.", "The listed frequencies are harmonic, at Γ and transverse, with each degenerate set given once. Stability away from Γ wasn't calculated.", "The values leave out spin–orbit coupling.", "The remaining notes are on the crystal's structure and ground state.", "In our tests on compounds of Rh, Ir, Pd, Pt or Au with oxygen or a halogen, the gap in r²SCAN was typically 30 to 50% narrower than HSE06's, which may itself be too wide.", "With spin–orbit coupling a gap in r²SCAN is usually too narrow, so it needn't be nearer the real one than the gap without."], "values": {"static_permittivity": 5.55, "electronic_permittivity": 3.02, "ionic_permittivity": 2.53, "refractive_index": 1.74, "principal_refractive_indices": [1.723, 1.723, 1.767], "birefringence": 0.044, "reflectance_below_the_gap": 0.073, "electronic_polarisability_Å3_per_formula_unit": 9.45, "static_permittivity_tensor": [[5.29, 0, 0], [0, 5.29, 0], [0, 0, 6.08]], "electronic_permittivity_tensor": [[2.97, 0, 0], [0, 2.97, 0], [0, 0, 3.12]], "born_charges_e": [{"site": "Zn", "mean": 2.68, "tensor": [[2.57, -0.44, 0], [0.44, 2.57, 0], [0, 0, 2.92]]}, {"site": "Pt", "mean": 3.22, "tensor": [[3.22, 0.41, 0], [-0.41, 3.22, 0], [0, 0, 3.23]]}, {"site": "F", "mean": -0.98, "tensor": [[-0.98, -0.46, 0.59], [-0.47, -0.95, 0.53], [0.56, 0.54, -1.02]]}], "infrared_active_frequencies_cm-1": [174, 177, 221, 254, 336, 340, 562, 563], "permittivity_that_each_adds": [0.82, 0.61, 0.01, 0.04, 0.05, 0.23, 0.29, 0.49], "other_optical_frequencies_cm-1": [143, 227, 246, 257, 574, 618], "highest_polar_longitudinal_frequency_cm-1": 640}, "structure": {"cell": {"a": 4.97, "c": 13.79}, "sites": [["Zn", "3a", 0, 0, 0], ["Pt", "3b", 0, 0, 0.5], ["F", "18f", 0.0084, 0.3555, 0.2489]], "relaxed_in": "r²SCAN", "starting_structure": "a measured one from the Crystallography Open Database"}, "ground_state": {"method": "r²SCAN", "program": "dft", "energy_above_hull_meV_per_atom": 0, "magnetic_order": "none"}, "notes_on_the_results": {"notes": ["Of the 2.53 that the ions add to the mean permittivity, 0.82 comes from the vibration at 174 cm⁻¹ (kinetic energy 67% Zn, 21% F and 12% Pt), 0.61 from that at 177 cm⁻¹ (66% Zn and 27% F) and 0.49 from that at 563 cm⁻¹ (85% F and 15% Pt). The polar vibrations' mean frequency, weighted by what each adds and taken over inverse squares, is 220 cm⁻¹.", "The lowest optical vibration's kinetic energy is 100% F, and the highest one's 100% F.", "The structure's symmetry forbids piezoelectricity."]}, "run_times": {"this_property": ["r²SCAN DFPT Γ-point phonons, permittivity and Born charges with their ground state (8 atoms, 196 k-points, 196-point k-mesh for the density and further k-points of its own for the field's response): 17 s on 16 vCPUs (AMD EPYC)."]}}